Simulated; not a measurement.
{"formula": "NiMoO4", "space_group": "Cmcm", "property": "surface energy and band edges", "of": {"face": "(0 1 0)", "termination": "2 O, with Mo at 1.02 Å beneath it as cut"}, "method": {"name": "r²SCAN+U (U = 2.4 eV on Ni and 2.7 eV on Mo) on a slab, with HSE06 for the band edges that are marked so", "program": "dft", "known_error": "Magnets with a gap are untested, and on ten faces of other crystals ionisation energies were on average 0.8 eV too low in r²SCAN and 0.4 eV off in HSE06, and up to 1.7 and 1.1 too low. No slab in those tests had a U."}, "notes": ["The slab was started in the crystal's magnetic order, and no other was tried at the face.", "The band edges are the crystal's own, and leave out the face's states in the gap.", "The moments are sizes, for each element's outermost atoms, however deep those lie. Each is within a sphere whose radius is about 0.4 of its atom's shortest bond, so a change in that bond at the face changes the value by that alone.", "The cut isn't flat, but goes round some atoms.", "The cut breaks 11.3 Ni–O (2.03 Å) bonds per nm², for the two new faces together.", "With a U, the d or f electrons at a face may have several states, and no other was sought.", "The slab is bare and stoichiometric. A learned potential (PET-OMat) chose its cut and starting positions, from which r²SCAN+U relaxed it, with its middle held. A reconstruction may have been missed.", "The remaining notes are on the crystal's structure and ground state.", "In our tests on oxides of divalent Mn or Ni, the gap in r²SCAN with a U was mostly too narrow, by up to 1.8 eV.", "r²SCAN+U can choose the wrong magnetic order, or give one to a crystal that really has none."], "structure": {"cell": {"a": 5.697, "b": 8.578, "c": 6.228}, "sites": [["Ni", "4a", 0, 0, 0], ["Mo", "4c", 0, 0.3547, 0.25], ["O", "8f", 0, 0.2356, 0.0249], ["O", "8g", 0.2414, 0.9777, 0.25]], "relaxed_in": "r²SCAN+U (U = 2.4 eV on Ni and 2.7 eV on Mo)", "starting_structure": "a calculated one from the Open Quantum Materials Database", "slab": {"atoms": 60, "thickness_A": 21.4, "surface_cell": {"a": 5.7, "b": 6.23, "gamma": 90.0}}}, "values": {"surface_energy_J_per_m2": 0.79, "ionisation_energy_eV": 9.18, "electron_affinity_eV": 5.55, "ionisation_energy_hse06_eV": 9.92, "electron_affinity_hse06_eV": 5.26, "gap_at_face_eV": 3.14, "filled_surface_states_above_valence_top_eV": 0.49, "tensile_surface_stress_averaged_over_directions_N_per_m": 1.1, "outer_atoms_move_out_from_slab_middle_A": {"O": -0.04}, "moment_within_spheres_of_topmost_atoms_μB": {"Ni": 1.68}, "their_moment_within_spheres_in_the_crystal_μB": {"Ni": 1.7}}, "ground_state": {"method": "r²SCAN+U", "program": "dft", "energy_above_hull_meV_per_atom": 11, "magnetic_order": "antiferromagnetic"}, "notes_on_the_results": {"notes": ["The remaining notes are on the crystal's structure and ground state.", "The crystal lies 11 meV per atom above another structure of this formula, one from the Materials Project in space group P2/c."]}, "run_times": {"this_property": ["The learned potential PET-OMat, first guess at the structure, which DFT may not use (12 atoms): 11 s on 4 vCPUs (AMD EPYC).", "The learned potential PET-OMat, screening and relaxations of candidate slabs, 3 runs (at most 96 atoms): from 1.8 min (1 face) to 8.1 min (13 faces) on 16 vCPUs (AMD EPYC), summing to 12 min.", "r²SCAN+U relaxation in a fixed cell, 6 runs (spin-polarised, cell with vacuum): from 26 s (36 atoms, 9 k-points, 5 steps) to 89 s (60 atoms, 12 k-points, 6 steps) on 16 vCPUs (AMD EPYC), summing to 5.2 min.", "r²SCAN+U single point, 8 runs (spin-polarised, cell with vacuum): from 14 s (36 atoms, 6 k-points) to 81 s (60 atoms, 16 k-points) on 16 vCPUs (AMD EPYC), summing to 6.6 min.", "r²SCAN+U single point, 4 runs (spin-polarised): from 24 s (12 atoms, 80 k-points) to 47 s (36 atoms, 6 k-points, cell with vacuum) on 4 vCPUs (AMD EPYC), summing to 2.1 min.", "r²SCAN+U single point with band energies, 3 runs (spin-polarised, cell with vacuum): from 79 s (60 atoms, 16 k-points, bands at 22 k-points) to 2.4 min (84 atoms, 8 k-points, bands at 18 k-points) on 16 vCPUs (AMD EPYC), summing to 5.7 min.", "r²SCAN+U single point with band energies, 2 runs (12 atoms, bands at 1 k-point, spin-polarised): 9 s (45 k-points) and 14 s (48 k-points) on 4 vCPUs (AMD EPYC).", "HSE06 single point with band energies (12 atoms, 45 k-points, bands at 6 k-points, spin-polarised): 30 s on 16 vCPUs (AMD EPYC).", "HSE06 single point, 3 runs (6 k-points, spin-polarised, cell with vacuum): from 2.1 min (36 atoms) to 6.0 min (60 atoms) on 16 vCPUs (AMD EPYC), summing to 10 min.", "Together these used 11 vCPU-hours.", "These runs were for 3 cuts of its faces together."]}}